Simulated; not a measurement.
{"formula": "NiAu14In", "space_group": "Amm2", "property": "orbital make-up of the electronic states", "method": {"name": "r²SCAN, with Löwdin's projections of the states", "program": "our DFT code", "known_error": "In our tests on 61 crystals, our DFT code and VASP agreed within 0.05 eV on a centre and 1 point on a share nine times in ten, but another choice of orbitals often changes a share by 10 to 60% of itself, and typically moves a centre by 0.1 eV, or by 0.3 for an early metal's d and 0.7 for a metal's p."}, "notes": ["Our DFT code projects the states on free atoms' orbitals, made orthogonal by Löwdin's method, and our own script averages over energy, so counts and shares are approximate.", "A shell's centre is the mean energy of the middle 80% of its filled states, over all its element's atoms, and its marks are the means around their 10% and 90% points. Its count includes its share of the bonds, so a formally empty shell has one too.", "Energies are from the Fermi level, and states are counted down to −12 eV, or −17 for In 5s and In 5p. A shell may have gaps between its marks, so its centre is a mean and needn't be a level. Weight in a distant band can pull a mark far out, and the centre too.", "Densities of states are of both spins, and are converged to about 5%, except beside narrow peaks and in dips. Those at the Fermi level are averaged over about 0.1 eV, so beside a steep edge they take in its tail.", "These states are calculated without spin–orbit coupling, which would split Au 5d and In 5p."], "caution": "Some of these results are doubtful; see the notes after them.", "structure": {"cell": {"a": 9.579, "b": 5.749, "c": 10.063}, "sites": [["Ni", "2a", 0, 0, 0], ["Au", "2b", 0.5, 0, 0.1624], ["Au", "2b", 0.5, 0, 0.6632], ["Au", "4c", 0.2442, 0, 0.8323], ["Au", "4c", 0.253, 0, 0.3297], ["Au", "4d", 0, 0.2479, 0.2499], ["Au", "4e", 0.5, 0.2491, 0.9144], ["Au", "8f", 0.2426, 0.2466, 0.0788], ["In", "2a", 0, 0, 0.4978]], "relaxed_in": "r²SCAN", "starting_structure": "a calculated one from the Alexandria database"}, "values": {"filled_shells": {"Ni 3d": {"electrons_per_atom": 8.9, "centre_eV": -1.0, "lower_mark_eV": -2.5, "upper_mark_eV": -0.6}, "Au 5d": {"electrons_per_atom": 9.8, "centre_eV": -4.45, "lower_mark_eV": -6.5, "upper_mark_eV": -2.4}, "In 5s": {"electrons_per_atom": 1.3, "centre_eV": -6.38, "lower_mark_eV": -9.3, "upper_mark_eV": -1.1}, "In 5p": {"electrons_per_atom": 2.5, "centre_eV": -4.46, "lower_mark_eV": -7.6, "upper_mark_eV": -0.8}}, "states_at_the_fermi_level_per_eV_per_atom": 0.33, "mean_states_per_eV_per_atom_in_ranges_from_the_fermi_level": {"−1.5 to 0 eV": 0.61, "−0.3 to 0 eV": 0.24, "0 to 0.3 eV": 0.37, "0 to 1.5 eV": 0.3}, "shares_at_the_fermi_level_percent": {"Au 5d": 24, "Ni 3d": 19, "In 5p": 10, "In 5s": 2, "the rest": 46}, "states_at_the_fermi_level_per_eV_per_atom_of_its_element": {"Ni 3d": 0.97, "Au 5d": 0.088, "In 5s": 0.095, "In 5p": 0.5}}, "ground_state": {"method": "r²SCAN", "program": "our DFT code", "energy_above_hull_meV_per_atom": 29, "magnetic_order": "none"}, "notes_on_the_results": {"notes": ["Within 1.5 eV of the Fermi level the density of states, per eV and atom and averaged over about 0.1 eV, is highest (1.19) at −0.95 eV. It stays above half of that from −1.18 to −0.63 eV. Within 1.5 eV of the Fermi level it is lowest (0.21) at −0.15 eV.", "The rest of the states lies in shells that aren't named, such as most elements' outer s, or in no orbital, as between the atoms. At the Fermi level it is so large that the named shells are a poor description. Most metals' empty p shells aren't projected on, so their neighbours' counts and shares take in part of that weight."]}, "run_times": {"this_property": ["Our DFT code, r²SCAN single point with density of states (16 atoms, 196 k-points, 1,183-point k-mesh for the density of states): 2.4 min on 16 vCPUs (Intel Xeon)."]}}